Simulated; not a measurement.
{"formula": "YB6", "space_group": "Pm-3m", "property": "sound speeds, the Debye temperature, and rough estimates of the thermal conductivity", "method": {"name": "Christoffel's equation for sound, starting from the crystal as relaxed in r²SCAN+D4", "program": "dft", "run_in": "r²SCAN+D4", "by_quantity": ["Debye temperature, longitudinal speed of sound, transverse speed of sound: r²SCAN+D4, from the elastic constants"], "in_general": "The elastic constants, from strained cells in the ground state's own method, give the speeds and the Debye temperature. Cahill's model gives the conductivity of a glass, and Slack's formula a rough one for the crystal, with no scattering calculated and the anharmonicity guessed from Poisson's ratio. In our test on 51 measured crystals, with r²SCAN's elastic constants, Slack's was typically off by a factor of 2.6, either way. The ground state's own program gives the stresses. Our own scripts fit the elastic constants to them, and apply the published formulas."}, "values": {"longitudinal_sound_speed_of_a_polycrystal_in_km/s": 8.91, "shear_sound_speed_of_a_polycrystal_in_km/s": 4.82, "Debye_mean_of_the_sound_speeds_in_km/s": 4.91, "highest_sound_speed_in_any_direction_in_km/s": 11.41, "lowest_sound_speed_in_any_direction_in_km/s": 3.24, "acoustic_impedance_of_a_polycrystal_in_MRayl": 33.6, "Debye_temperature_from_the_elastic_constants_in_K": 685, "least_lattice_thermal_conductivity_at_300_K_by_Cahill's_model_in_W/(m_K)": 1.57, "lattice_thermal_conductivity_at_300_K_by_Slack's_formula_in_W/(m_K)": null}, "structure": {"cell": {"a": 4.078}, "sites": [["Y", "1a", 0, 0, 0], ["B", "6f", 0.1988, 0.5, 0.5]], "relaxed_in": "r²SCAN+D4", "starting_structure": "a calculated one from the Materials Project"}, "notes_on_the_results": {"notes": ["Sound, from the elastic constants by the DFT code's r²SCAN+D4: in a polycrystal 8.91 km/s lengthwise and 4.82 in shear, from a bulk modulus of 182 GPa, a shear modulus of 87.6 GPa and a density of 3.77 g/cm³. Its acoustic impedance is 33.6 MRayl.", "The three waves' speeds in km/s are 11.41, 3.24 and 3.24 along a. Over all directions they range from 3.24 to 11.41.", "Debye temperature: 685 K, from a mean speed of 4.91 km/s, which is over the single crystal's directions and weights the slowest waves most.", "Cahill's model gives 1.57 W/(m K) at 300 K for the conductivity that its lattice would have as a glass, which is roughly the least that it could have.", "In r²SCAN+D4 it is a metal, whose electrons carry and scatter heat, so Slack's estimate is left out.", "A scan of these strained cells with the program dftd4 found no sharp step in D4."]}, "run_times": {"this_calculation": ["r²SCAN+D4 relaxation in a fixed cell for the elastic constants, 3 runs (7 atoms, 17×17×17 k-mesh): from 4 s (3 steps) to 20 s (5 steps) on 16 vCPUs (AMD EPYC), summing to 43 s.", "dftd4, D4 dispersion coefficients under strain (7 atoms): 1 s on 4 vCPUs (Intel Xeon).", "Together these used 12 vCPU-minutes."]}}